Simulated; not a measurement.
{"formula": "Mg3HfPt12", "space_group": "P4/mmm", "property": "relaxed structure and formation energy", "method": {"name": "r²SCAN", "program": "our DFT code", "known_error": "On alloys and other crystals with few anions or none in our tests, it missed measured formation enthalpies by 0.05 eV per atom and volumes by 1.5% on average. Its competing phases and elements may have used any of our builds. Put on one zero, their energies agreed within 0.13 meV per atom in nine of ten, but about one magnetic run in fifty ended in another state."}, "notes": ["A learned potential took the relaxation's first steps, and DFT finished it. No distortion of lower symmetry was looked for, except any that an order of spins or orbitals brings, so the crystal may be unstable against one.", "The values with spin–orbit coupling rest on a further run, with no atom moved. All the others leave it out. In our tests on six compounds, our DFT code and VASP differed by 0.01 eV per atom on average in the coupling's effect on the formation energy.", "The hull is built from a list of measured and predicted phases of these elements, in the same method. Most of those were relaxed by a learned potential and then loosely by DFT, which in a few left the potential's cell as it was.", "In our tests the cohesive energies of 22 transition metals missed by 0.4 eV per atom on average, and a compound carries its elements' errors in proportion.", "The states at the Fermi level are averaged over about 0.1 eV.", "A label such as Mg1 counts that element's sites, in the structure's order.", "The formation energy is relative to hcp Mg, hcp Hf and fcc Pt.", "Our list of phases has no other structure of this formula, so none was compared."], "structure": {"cell": {"a": 3.953, "c": 15.754}, "sites": [["Mg", "1a", 0, 0, 0], ["Mg", "2g", 0, 0, 0.2465], ["Hf", "1b", 0, 0, 0.5], ["Pt", "1c", 0.5, 0.5, 0], ["Pt", "1d", 0.5, 0.5, 0.5], ["Pt", "2h", 0.5, 0.5, 0.2482], ["Pt", "4i", 0, 0.5, 0.1238], ["Pt", "4i", 0, 0.5, 0.3731]], "relaxed_in": "r²SCAN", "before_relaxation": {"source": "a guess, made by putting other elements into another crystal's structure, and relaxing or resizing it with learned potentials", "space_group": "P4/mmm", "cell": {"a": 3.96, "c": 15.71}, "sites": [["Mg", "1a", 0, 0, 0], ["Mg", "2g", 0, 0, 0.2462], ["Hf", "1b", 0, 0, 0.5], ["Pt", "1c", 0.5, 0.5, 0], ["Pt", "1d", 0.5, 0.5, 0.5], ["Pt", "2h", 0.5, 0.5, 0.2484], ["Pt", "4i", 0, 0.5, 0.1241], ["Pt", "4i", 0, 0.5, 0.3735]]}}, "values": {"formation_energy_eV_per_atom": -0.768, "energy_above_hull_meV_per_atom": 5, "cohesive_energy_eV_per_atom": 5.75, "band_gap_eV": 0.0, "states_at_fermi_level_per_eV_per_atom": 0.76, "unenhanced_sommerfeld_coefficient_mJ_per_K2_per_mol_of_atoms": 1.8, "density_g_per_cm3": 17.49, "volume_Å3_per_atom": 15.38, "magnetic_order": "none", "formation_energy_with_spin_orbit_eV_per_atom": -0.738, "band_gap_with_spin_orbit_eV": 0.0, "states_at_fermi_level_with_spin_orbit_per_eV_per_atom": 0.81, "dimensions_of_bonding": 3, "is_polar": false, "nearest_neighbours_Å": {"Mg–Pt": 2.76, "Pt–Pt": 2.78, "Hf–Pt": 2.79}, "neighbours": {"Mg1 and Mg2": "12 Pt at 2.76 to 2.81 Å [cuboctahedron]", "Hf": "12 Pt (4 at 2.79 and 8 at 2.81 Å) [cuboctahedron]", "Pt1, Pt3 and Pt4": "8 Pt at 2.78 to 2.79 Å and 4 Mg at 2.76 to 2.80 Å [cuboctahedron]", "Pt2": "4 Hf at 2.79 Å and 8 Pt at 2.81 Å [cuboctahedron]", "Pt5": "8 Pt (6 at 2.79 and 2 at 2.81 Å), 2 Mg at 2.81 Å and 2 Hf at 2.81 Å [cuboctahedron]"}, "shortest_distances_of_other_pairs_Å": {"Mg–Mg": 3.88, "Hf–Hf": 3.95, "Mg–Hf": 3.99}, "lowest_mixture_of_other_formulas": [{"formula": "MgHfPt6", "space_group": "P4/mmm", "share_of_atoms": 0.5, "formation_energy_eV_per_atom": -0.92, "structure_is_from": "Alexandria"}, {"formula": "MgPt3", "space_group": "Pm-3m", "share_of_atoms": 0.5, "formation_energy_eV_per_atom": -0.625, "structure_is_from": "the Materials Project"}], "energy_above_that_mixture_meV_per_atom": 5}, "notes_on_the_results": {"notes": ["The relaxed crystal is itself among the listed phases, one built by analogy with a form of Mg₃HfPd₁₂.", "No lower state came from starting with parallel or opposed spins."]}, "run_times": {"relaxation_and_ground_state": ["The learned potential PET-MAD, first guess at the structure, which DFT may not use (16 atoms): 10 s on 4 vCPUs (Intel Xeon).", "Our DFT code, r²SCAN single point, 2 runs (16 atoms): 17 s (32 k-points, spin-polarised) and 47 s (243 k-points, light settings) on 4 vCPUs.", "Our DFT code, r²SCAN single point, 13 runs (16 atoms): from 8 s to 23 s (both of those: 243 k-points, spin-polarised, light settings) on 16 vCPUs, summing to 3.1 min.", "Our DFT code, r²SCAN relaxation (16 atoms, 196 k-points, 4 steps): 15 s on 16 vCPUs (AMD EPYC).", "Our DFT code, r²SCAN single point with band energies (16 atoms, 196 k-points, bands at 111 k-points): 14 s on 16 vCPUs (AMD EPYC).", "Our DFT code, r²SCAN single point with density of states (16 atoms, 98 k-points, 784-point k-mesh for the density of states): 19 s on 16 vCPUs (Intel Xeon).", "Our DFT code, r²SCAN+SOC single point with density of states (16 atoms, 98 k-points, 784-point k-mesh for the density of states): 60 s on 16 vCPUs (Intel Xeon).", "Together these used 84 vCPU-minutes."]}}